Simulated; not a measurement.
{"formula": "C2H7N7", "space_group": "Pnma", "property": "band gap", "method": {"name": "HSE06, without phonons or spin–orbit coupling, but for the values that name the coupling", "program": "dft", "known_error": "In our tests on crystals of molecules or rare-gas atoms, HSE06's gap was 2 to 4.6 eV narrower than our G₀W₀'s and 3.8 narrower than one measured band gap, though 0.3 above one edge of absorption."}, "notes": ["Coordinates of k are in the reciprocal axes of the conventional cell."], "structure": {"cell": {"a": 13.314, "b": 6.168, "c": 7.444}, "sites": [["C", "4c", 0.0141, 0.25, 0.1562], ["C", "4c", 0.0879, 0.25, 0.3066], ["H", "4c", 0.0514, 0.25, 0.0263], ["H", "4c", 0.1021, 0.25, 0.5791], ["H", "4c", 0.2077, 0.25, 0.1401], ["H", "4c", 0.2359, 0.25, 0.3731], ["H", "4c", 0.4783, 0.25, 0.0039], ["H", "8d", 0.0338, 0.6068, 0.8344], ["N", "4c", 0.0539, 0.25, 0.4722], ["N", "4c", 0.1846, 0.25, 0.2711], ["N", "4c", 0.2186, 0.25, 0.7319], ["N", "4c", 0.2542, 0.25, 0.8966], ["N", "4c", 0.2954, 0.25, 0.62], ["N", "4c", 0.3527, 0.25, 0.8862], ["N", "4c", 0.3786, 0.25, 0.7152]], "relaxed_in": "r²SCAN+rVV10", "starting_structure": "a measured one from the Crystallography Open Database"}, "values": {"band_gap_eV": 6.34, "gap_type": "direct", "valence_top_at": "zone-boundary point k = (0, 0, 0.5)", "conduction_bottom_at": "zone-boundary point k = (0, 0, 0.5)", "least_direct_gap_eV": 6.34, "band_gap_with_spin_orbit_eV": 6.34}, "ground_state": {"method": "r²SCAN+rVV10", "program": "dft", "energy_above_hull_meV_per_atom": 190, "band_gap_eV": 5.17, "magnetic_order": "none"}, "notes_on_the_results": {"notes": ["Spin–orbit coupling doesn't change the gap in r²SCAN on this structure, and so is taken not to change HSE06's.", "The remaining notes are on the crystal's structure and ground state.", "Its volume ends 9% smaller and its cell's b ends 7% shorter than in the measured structure from which it began. The calculation leaves out thermal and zero-point expansion."]}, "run_times": {"this_property": ["HSE06 single point with band energies (64 atoms, 8 k-points, bands at 4 k-points): 26 s on 16 vCPUs (AMD EPYC).", "r²SCAN single point (64 atoms, 18 k-points): 27 s on 4 vCPUs (Intel Xeon).", "r²SCAN single point (64 atoms, 64 k-points): 11 s on 16 vCPUs (AMD EPYC).", "r²SCAN single point with band energies, 3 runs (64 atoms, 18 k-points): from 6 s (bands at 7 k-points) to 17 s (bands at 48 k-points) on 16 vCPUs (AMD EPYC), summing to 34 s.", "r²SCAN+SOC single point with band energies (64 atoms, 18 k-points, with a search for the band edges over many further k-points): 26 s on 16 vCPUs (AMD EPYC).", "Together these used 28 vCPU-minutes.", "Of these, the runs added for a study of the band edges with spin–orbit coupling (methods run: r²SCAN, r²SCAN+SOC) used 21 vCPU-minutes.", "A calculation may also rest on runs that weren't added for it."]}}